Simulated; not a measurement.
{"material": "amorphous Al₀.₉Er₀.₁O₁.₅ on GaN", "family": "amorphous insulators on GaN and silicon carbide", "design": {"channel": "GaN", "host": "Al", "guest": "Er", "share": 0.1, "nitrogen": 0}, "what": "one cell of amorphous Al₀.₉Er₀.₁O₁.₅", "formula": "Al43Er5O72", "method": "Quenched from the melt with the learned potential PET-MAD, which also gave the vibrations, and relaxed with its cell in r²SCAN (our DFT code). The gap with vibrations is from one snapshot, so its difference from the gap at rest is noisy. A gap is at Γ. It passes over one filled level for every 20 anions, and up to as many empty ones that are spread over fewer than ten atoms. Our DFT code is version 0.2.0, and VASP is version 6.6.1, in our patched build r10. PET-MAD gives forces in two ways, as the gradient of its energy and by a quicker direct prediction, which needn't agree with it. This cell was quenched with the gradient, and the glasses in the method's own check against measurements with the direct forces. The optical permittivity is from r²SCAN in VASP.", "check_against_measurements": {"summary": "Barriers for holes were compared with 18 photoemission values from three groups, mostly of simple oxides on GaN. A change of insulator within one group's values was 0.63 eV off, against 1.03 eV for predicting no change, but among the metal oxides alone it was hardly better than predicting no change. Barriers for electrons failed the same check (1.6 eV off, no better than no change), and oxynitrides, the interface's own dipole and the other properties are unchecked.", "properties": {"barrier for holes": {"bar": "missed, with an error in a change of 0.63 eV, where 0.5 was allowed and predicting no change gives 1.03", "least_change_taken_as_resolved": "0.65 eV"}}, "failed": {"barrier for electrons": "an error in a change of 1.63 eV, against a bar of 0.50 and 1.60 for predicting no change"}}, "known_limit": "Against 12 measured cases on GaN and SiC, ten of this method's conduction edges were within about 0.8 eV, as often high as low. MgO's was about 3 eV too low, and that of an oxide of Al and Ti 1.5 eV too high. So a change in the barrier for electrons between insulators was no better than predicting none. Where our DFT code holds a lanthanide's 4f shell in the core, it uses pslibrary's PAW files with an added f projector. That projector was set by agreement with VASP, so a repeat in VASP isn't wholly independent.", "caveats": ["The learned potential treated Er as Y. DFT has Er with its 4f shell in the core, so the edges leave out any 4f levels.", "By our own rule, a cell is partly crystallised if its cations' strongest Bragg peak is over half a perfect crystal's. Glassy ones have 0.15 to 0.4 of it, and some lie between.", "The hybrid's gaps of these glasses can miss those of real films by about 2 eV either way. Silica's is 9.9 eV against a measured 8.9 (Afanas'ev and Stesmans, 2000), and MgO's barriers on GaN are 2.3 eV for holes and 0.1 for electrons, against a measured 1.2 and 2.8 (Supardan and colleagues, 2019)."], "quench_ps": 13.8, "partly_crystallised": false, "density_g_cm3": 3.676, "optical_permittivity_zz": 2.755, "gap_ev": {"r2scan": 4.497, "hse06": 5.557, "dielectric_dependent_pbe0": 7.414, "dielectric_dependent_pbe0_with_vibrations": 7.167}, "cations": {"Al": {"anions_around": 4.465, "median_bond_angstrom": 1.804}, "Er": {"anions_around": 6.4, "median_bond_angstrom": 2.303}}, "largest_force_left_ev_angstrom": 0.049, "structure_from_learned_potential": {"lattice_angstrom": [[11.335, 0.0, 0.0], [0.0, 11.335, 0.0], [0.0, 0.0, 11.335]], "sites_fractional": [["O", 0.1164, 0.6322, 0.2275], ["O", 0.3447, 0.3229, 0.9773], ["O", 0.0105, 0.2586, 0.6924], ["O", 0.376, 0.9652, 0.2098], ["Al", 0.3109, 0.1422, 0.9421], ["O", 0.3322, 0.2547, 0.3187], ["Al", 0.4301, 0.3421, 0.4066], ["O", 0.2103, 0.4456, 0.672], ["Al", 0.9762, 0.3498, 0.8178], ["O", 0.2787, 0.55, 0.8926], ["O", 0.984, 0.4939, 0.7362], ["O", 0.7156, 0.0609, 0.3828], ["Al", 0.6086, 0.7997, 0.4685], ["O", 0.3048, 0.1004, 0.5179], ["Al", 0.1027, 0.6824, 0.0805], ["O", 0.2774, 0.1513, 0.1051], ["Al", 0.6218, 0.252, 0.5862], ["Al", 0.3124, 0.7025, 0.9101], ["Al", 0.5756, 0.8911, 0.7188], ["Al", 0.312, 0.9646, 0.7631], ["Al", 0.1797, 0.9286, 0.983], ["O", 0.8007, 0.1928, 0.1243], ["Al", 0.8478, 0.4522, 0.6456], ["Al", 0.4101, 0.6218, 0.3905], ["O", 0.0926, 0.533, 0.0354], ["Al", 0.3317, 0.2835, 0.1627], ["Al", 0.7796, 0.0391, 0.0402], ["O", 0.4615, 0.7175, 0.9438], ["Al", 0.8676, 0.3151, 0.211], ["O", 0.8809, 0.7355, 0.8666], ["O", 0.8132, 0.4057, 0.0694], ["Al", 0.9287, 0.8546, 0.9645], ["O", 0.5374, 0.7031, 0.3605], ["O", 0.0983, 0.6602, 0.7937], ["O", 0.5522, 0.107, 0.5568], ["O", 0.6423, 0.7607, 0.7801], ["Al", 0.6902, 0.0439, 0.5305], ["Al", 0.1021, 0.4838, 0.1878], ["O", 0.17, 0.9471, 0.682], ["O", 0.2855, 0.8002, 0.792], ["O", 0.4823, 0.1519, 0.9691], ["O", 0.5747, 0.2926, 0.437], ["Al", 0.0216, 0.8829, 0.216], ["Al", 0.5459, 0.5901, 0.9372], ["O", 0.0664, 0.8749, 0.8874], ["O", 0.6791, 0.4076, 0.6128], ["O", 0.1275, 0.3756, 0.8712], ["O", 0.5365, 0.8062, 0.168], ["O", 0.4709, 0.4832, 0.3625], ["O", 0.7185, 0.8197, 0.34], ["O", 0.6397, 0.3233, 0.9312], ["Al", 0.6384, 0.7211, 0.2437], ["Al", 0.2417, 0.471, 0.5273], ["O", 0.4315, 0.9266, 0.6626], ["O", 0.7325, 0.1277, 0.9214], ["O", 0.1488, 0.0886, 0.9262], ["O", 0.4848, 0.9058, 0.4267], ["O", 0.3241, 0.7309, 0.3143], ["O", 0.329, 0.9682, 0.9384], ["Er", 0.6365, 0.1954, 0.2574], ["Al", 0.4307, 0.014, 0.5314], ["Al", 0.2233, 0.432, 0.9866], ["Er", 0.1523, 0.6913, 0.4003], ["O", 0.3204, 0.1278, 0.7791], ["Al", 0.5029, 0.3211, 0.0122], ["O", 0.9108, 0.9865, 0.2621], ["Al", 0.6548, 0.3813, 0.7808], ["O", 0.1168, 0.2634, 0.4827], ["O", 0.337, 0.3461, 0.5267], ["O", 0.6901, 0.6317, 0.9909], ["O", 0.9479, 0.0431, 0.7473], ["O", 0.491, 0.2833, 0.1645], ["O", 0.6669, 0.9005, 0.5853], ["O", 0.3092, 0.6078, 0.5053], ["Er", 0.216, 0.2499, 0.668], ["O", 0.9379, 0.241, 0.9251], ["Al", 0.7337, 0.7529, 0.9081], ["Al", 0.1332, 0.8062, 0.76], ["Al", 0.0086, 0.3668, 0.414], ["Al", 0.148, 0.5148, 0.7902], ["O", 0.2188, 0.764, 0.0192], ["O", 0.1206, 0.4888, 0.4297], ["O", 0.6099, 0.6665, 0.553], ["Al", 0.915, 0.1526, 0.6367], ["Al", 0.2297, 0.1851, 0.4143], ["O", 0.5894, 0.5281, 0.7955], ["Al", 0.9913, 0.0869, 0.3653], ["O", 0.5416, 0.4791, 0.0464], ["Al", 0.2402, 0.038, 0.2023], ["O", 0.9717, 0.0493, 0.5226], ["O", 0.2304, 0.4033, 0.149], ["O", 0.0016, 0.7963, 0.6555], ["Al", 0.6984, 0.5082, 0.094], ["Al", 0.5908, 0.1406, 0.8559], ["O", 0.9323, 0.2267, 0.3397], ["Al", 0.9985, 0.0979, 0.895], ["O", 0.7597, 0.8776, 0.9924], ["O", 0.8134, 0.3702, 0.7844], ["Er", 0.5007, 0.936, 0.031], ["O", 0.9796, 0.7826, 0.0986], ["O", 0.5735, 0.9845, 0.8387], ["Er", 0.6775, 0.4743, 0.4121], ["O", 0.0661, 0.8466, 0.3556], ["Al", 0.945, 0.6608, 0.7428], ["O", 0.5787, 0.2475, 0.7375], ["O", 0.1373, 0.9484, 0.1329], ["O", 0.734, 0.3541, 0.2817], ["Al", 0.6567, 0.6297, 0.691], ["O", 0.8839, 0.4234, 0.4971], ["Al", 0.0208, 0.9511, 0.6376], ["Al", 0.7894, 0.2719, 0.9794], ["O", 0.7648, 0.1645, 0.5982], ["O", 0.1482, 0.0891, 0.3204], ["O", 0.674, 0.0107, 0.1577], ["Al", 0.4304, 0.8416, 0.2866], ["O", 0.8096, 0.6056, 0.6744], ["O", 0.7026, 0.5846, 0.2294], ["O", 0.9873, 0.4103, 0.2533], ["O", 0.9288, 0.0094, 0.0034], ["Al", 0.7582, 0.9572, 0.2809]]}, "structure_after_r2scan": {"lattice_angstrom": [[10.866, 0.17, -0.403], [0.17, 11.598, 0.116], [-0.403, 0.116, 11.305]], "sites_fractional": [["O", 0.1377, 0.6252, 0.2451], ["O", 0.3409, 0.3428, 0.9953], ["O", 0.0169, 0.2601, 0.6873], ["O", 0.3477, 0.9932, 0.317], ["Al", 0.3174, 0.1059, 0.9513], ["O", 0.3298, 0.2655, 0.3166], ["Al", 0.4321, 0.3534, 0.4018], ["O", 0.226, 0.4274, 0.6903], ["Al", 0.9761, 0.345, 0.8127], ["O", 0.2752, 0.5591, 0.8998], ["O", 0.9741, 0.4981, 0.7217], ["O", 0.7176, 0.0523, 0.3756], ["Al", 0.6392, 0.8004, 0.4771], ["O", 0.2877, 0.1133, 0.5178], ["Al", 0.1135, 0.686, 0.1001], ["O", 0.2822, 0.1474, 0.1088], ["Al", 0.6141, 0.251, 0.5728], ["Al", 0.316, 0.7042, 0.9208], ["Al", 0.5702, 0.8834, 0.7021], ["Al", 0.304, 0.9557, 0.7241], ["Al", 0.1947, 0.9138, 0.9973], ["O", 0.8012, 0.1994, 0.1075], ["Al", 0.8271, 0.459, 0.6417], ["Al", 0.4531, 0.637, 0.4504], ["O", 0.0877, 0.5491, 0.0453], ["Al", 0.3326, 0.2832, 0.1538], ["Al", 0.7815, 0.0624, 0.0394], ["O", 0.4749, 0.7069, 0.9543], ["Al", 0.8716, 0.3225, 0.1977], ["O", 0.8904, 0.7197, 0.8663], ["O", 0.8409, 0.4008, 0.0544], ["Al", 0.9228, 0.8435, 0.9679], ["O", 0.6088, 0.6661, 0.3942], ["O", 0.1057, 0.6601, 0.7531], ["O", 0.5393, 0.1102, 0.5304], ["O", 0.633, 0.7571, 0.7862], ["Al", 0.6834, 0.0421, 0.5212], ["Al", 0.0981, 0.4876, 0.1936], ["O", 0.156, 0.9239, 0.6573], ["O", 0.2852, 0.8199, 0.813], ["O", 0.4711, 0.1672, 0.9472], ["O", 0.5877, 0.2967, 0.4167], ["Al", 0.0309, 0.8835, 0.2274], ["Al", 0.5437, 0.5695, 0.9356], ["O", 0.0667, 0.8619, 0.8964], ["O", 0.6647, 0.4069, 0.6055], ["O", 0.1124, 0.3958, 0.883], ["O", 0.5312, 0.8118, 0.1924], ["O", 0.4732, 0.4965, 0.3844], ["O", 0.7431, 0.8198, 0.3433], ["O", 0.6343, 0.3332, 0.9215], ["Al", 0.6536, 0.7196, 0.2565], ["Al", 0.2626, 0.4755, 0.553], ["O", 0.4207, 0.9258, 0.6272], ["O", 0.7227, 0.131, 0.9068], ["O", 0.1535, 0.0615, 0.9329], ["O", 0.5241, 0.9031, 0.4239], ["O", 0.3598, 0.738, 0.3565], ["O", 0.3559, 0.9565, 0.0006], ["Er", 0.6608, 0.2026, 0.2591], ["Al", 0.4154, 0.016, 0.4878], ["Al", 0.2161, 0.4461, 0.9976], ["Er", 0.1791, 0.692, 0.4149], ["O", 0.3073, 0.0985, 0.779], ["Al", 0.5027, 0.3183, 0.01], ["O", 0.9138, 0.9889, 0.2544], ["Al", 0.6368, 0.3796, 0.7686], ["O", 0.1073, 0.2819, 0.4765], ["O", 0.3503, 0.3472, 0.5292], ["O", 0.7023, 0.5933, 0.9718], ["O", 0.9514, 0.0428, 0.7344], ["O", 0.4995, 0.268, 0.1617], ["O", 0.6885, 0.9041, 0.5942], ["O", 0.3307, 0.6065, 0.5403], ["Er", 0.2275, 0.2407, 0.6572], ["O", 0.9433, 0.2261, 0.9108], ["Al", 0.7408, 0.7198, 0.9074], ["Al", 0.1207, 0.8085, 0.7613], ["Al", 0.0127, 0.4052, 0.4321], ["Al", 0.1459, 0.514, 0.7838], ["O", 0.2334, 0.7572, 0.0378], ["O", 0.1234, 0.5117, 0.4638], ["O", 0.5454, 0.7139, 0.5784], ["Al", 0.9179, 0.1571, 0.6281], ["Al", 0.2186, 0.2048, 0.4047], ["O", 0.5622, 0.5242, 0.7828], ["Al", 0.9707, 0.1006, 0.3546], ["O", 0.5427, 0.4706, 0.0536], ["Al", 0.2315, 0.053, 0.2151], ["O", 0.9644, 0.0593, 0.5103], ["O", 0.216, 0.3962, 0.1543], ["O", 0.9639, 0.805, 0.657], ["Al", 0.71, 0.4901, 0.1001], ["Al", 0.572, 0.1325, 0.8376], ["O", 0.8808, 0.224, 0.3234], ["Al", 0.9971, 0.0815, 0.8874], ["O", 0.7508, 0.8388, 0.9967], ["O", 0.8074, 0.3719, 0.7839], ["Er", 0.5433, 0.8885, 0.0102], ["O", 0.9872, 0.7853, 0.111], ["O", 0.5587, 0.9789, 0.8209], ["Er", 0.6815, 0.476, 0.3854], ["O", 0.0773, 0.8412, 0.3692], ["Al", 0.9336, 0.6631, 0.7271], ["O", 0.5656, 0.2451, 0.7216], ["O", 0.151, 0.942, 0.1477], ["O", 0.7212, 0.3801, 0.2327], ["Al", 0.6232, 0.6349, 0.6936], ["O", 0.8683, 0.4384, 0.4916], ["Al", 0.9986, 0.9458, 0.6182], ["Al", 0.7926, 0.2773, 0.9584], ["O", 0.7589, 0.1651, 0.5886], ["O", 0.1241, 0.1193, 0.3073], ["O", 0.6778, 0.0055, 0.1395], ["Al", 0.429, 0.8592, 0.3011], ["O", 0.78, 0.6103, 0.6619], ["O", 0.7206, 0.5945, 0.2136], ["O", 0.9891, 0.4145, 0.27], ["O", 0.9156, 0.9976, 0.9899], ["Al", 0.7589, 0.9528, 0.2737]]}, "run_times": ["r²SCAN and HSE06 on the channel's crystal in our DFT code (4 atoms): 11 s on 16 vCPUs (Intel Xeon).", "melt and quench of the insulator on the channel with PET-MAD, 10 runs (302 atoms): 884 to 2,356 s each on 16 vCPUs (AMD EPYC, Intel Xeon).", "r²SCAN relaxation of the stack in our DFT code, 10 runs (392 atoms): 350 to 906 s each on 16 vCPUs (Intel Xeon).", "melt, quench and vibrations of the glass with PET-MAD, on its energy's gradient, 6 runs (120 atoms): 4,378 to 6,152 s each on 4 vCPUs (AMD EPYC).", "r²SCAN relaxation of the glass in our DFT code, 6 runs (120 atoms): 99 to 386 s each on 16 vCPUs (AMD EPYC, Intel Xeon).", "levels of the glass in our DFT code, once with HSE06 and twice with dielectric-dependent PBE0, 6 runs (120 atoms): 188 to 374 s each on 16 vCPUs (AMD EPYC, Intel Xeon)."]}